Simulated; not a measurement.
{"formula": "MgMnSb2S4Br2", "space_group": "C2/m", "property": "a calculation that gave no result", "of": {"calculation": "the peeling of one layer"}, "method": {"name": "the peeling of one layer, for the crystal as relaxed in r²SCAN+rVV10", "program": "The DFT code for the ground state"}, "notes": ["The remaining notes are on the crystal's structure and ground state.", "A non-collinear magnetic order, of which none was calculated, may be lower.", "Without a U, the gap in r²SCAN+rVV10 of a compound with moments on an open d shell can be several times too narrow.", "r²SCAN+rVV10 can choose the wrong magnetic order, or give one to a crystal that really has none."], "caution": "Some of these results are doubtful; see the notes after them.", "structure": {"cell": {"a": 12.587, "b": 3.834, "c": 9.543, "beta": 91.45}, "sites": [["Mg", "2a", 0, 0, 0], ["Mn", "2c", 0, 0, 0.5], ["Sb", "4i", 0.2906, 0, 0.6907], ["S", "4i", 0.0738, 0, 0.2592], ["S", "4i", 0.3609, 0, 0.4495], ["Br", "4i", 0.3668, 0, 0.0669]], "relaxed_in": "r²SCAN+rVV10", "starting_structure": "a calculated one from the Open Quantum Materials Database"}, "ground_state": {"method": "r²SCAN+rVV10", "program": "dft", "energy_above_hull_meV_per_atom": 0, "magnetic_order": "antiferromagnetic"}, "notes_on_the_results": {"notes": ["Those differ slightly, which adds to the error of any difference between the runs, and can by itself fail a check.", "One of the crystal's layers was to be taken out into vacuum, but the free layer's band gap or moments differ so much from the crystal's that its magnetic electrons may have settled in another state, so the two energies aren't compared."]}, "run_times": {"this_calculation": ["r²SCAN+rVV10 single point (20 atoms, 54 k-points, spin-polarised): 10 s on 16 vCPUs (AMD EPYC).", "r²SCAN+rVV10 single point (10 atoms, 18 k-points, spin-polarised, cell with vacuum): 38 s on 4 vCPUs (Intel Xeon).", "r²SCAN+rVV10 single point (10 atoms, 18 k-points, spin-polarised, cell with vacuum): 41 s on 16 vCPUs (Intel Xeon).", "Together these used 16 vCPU-minutes."]}}